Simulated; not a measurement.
{"formula": "K2EuO3", "space_group": "C2/c", "property": "electric field gradients and quadrupole couplings", "method": {"name": "r²SCAN", "program": "dft", "known_error": "In our tests on 74 crystals, none a known magnet or with a U, 83 quadrupole couplings lay typically 10% from the measured ones, but small ones can be far off, and in four salts with nearly degenerate d orbitals Fe's Mössbauer splittings were mostly 1.6 to 3 times too large."}, "notes": ["The gradients are for atoms at rest. Vzz is the tensor's principal value of largest size. A coupling is the size of eQVzz/h, for the isotope's tabulated quadrupole moment Q (Stone, IAEA, INDC(NDS)-0833, 2021). A site's number counts its element's sites in the structure's order.", "Spin–orbit coupling is left out, which can move the gradients at and beside Eu. In our tests it moved some heavy elements' by next to nothing, and Bi's in Bi₂Se₃ by over half.", "The gradients are those of the magnetic state, whose order, uneven filling of the orbitals or slight distortion can give a site a gradient or an asymmetry that the structure's symmetry forbids. Where it makes a site's atoms differ, the largest is given. An NQR line leaves out the hyperfine field of that order, which would split it.", "The remaining notes are on the crystal's structure and ground state.", "r²SCAN puts Eu's filled 4f levels too high, which narrows the gap of a compound of divalent Eu or closes it, and its volume can be 5% too small. It also binds trivalent Eu too weakly, by about 0.6 eV for each Eu atom beyond its usual error, in our test against measurement.", "Beside the open 4f shell of trivalent Ce, Eu or Yb, the gap in r²SCAN usually opens at the 4f levels, and was 4 to 8 times too narrow in our tests on five oxides.", "r²SCAN can choose the wrong magnetic order, or give one to a crystal that really has none."], "caution": "Some of these results are doubtful; see the notes after them.", "values": {"sites": {"K1": {"Vzz_1e21_V_per_m2": -5.57, "asymmetry": 0.31, "Vzz_axis": "at 14° to its shortest bond (to O)", "isotope": "39K", "quadrupole_coupling_size_MHz": 8.12, "highest_NQR_line_MHz": 4.13}, "K2": {"Vzz_1e21_V_per_m2": 3.69, "asymmetry": 0.08, "Vzz_axis": "at 63° to its shortest bond (to O)", "isotope": "39K", "quadrupole_coupling_size_MHz": 5.39, "highest_NQR_line_MHz": 2.7}, "K3": {"Vzz_1e21_V_per_m2": -4.01, "asymmetry": 0.38, "Vzz_axis": "at 40° to its shortest bond (to O)", "isotope": "39K", "quadrupole_coupling_size_MHz": 5.85, "highest_NQR_line_MHz": 2.99}, "Eu1": {"Vzz_1e21_V_per_m2": null}, "Eu2": {"Vzz_1e21_V_per_m2": null}, "O1": {"Vzz_1e21_V_per_m2": -4.74, "asymmetry": 0.4, "isotope": "17O", "quadrupole_coupling_size_MHz": 2.93, "highest_NQR_line_MHz": 0.855}, "O2": {"Vzz_1e21_V_per_m2": -5.45, "asymmetry": 0.35, "isotope": "17O", "quadrupole_coupling_size_MHz": 3.37, "highest_NQR_line_MHz": 0.989}, "O3": {"Vzz_1e21_V_per_m2": -3.14, "asymmetry": 0.07, "isotope": "17O", "quadrupole_coupling_size_MHz": 1.94, "highest_NQR_line_MHz": 0.583}}}, "structure": {"cell": {"a": 6.217, "b": 10.786, "c": 12.503, "beta": 99.67}, "sites": [["K", "4c", 0.25, 0.25, 0], ["K", "4e", 0, 0.5862, 0.25], ["K", "8f", 0.2329, 0.4226, 0.5], ["Eu", "4e", 0, 0.2535, 0.25], ["Eu", "4e", 0, 0.9202, 0.25], ["O", "8f", 0.0832, 0.0824, 0.1521], ["O", "8f", 0.1588, 0.2225, 0.6519], ["O", "8f", 0.1526, 0.3936, 0.1515]], "relaxed_in": "r²SCAN", "starting_structure": "a guess, made by putting other elements into another crystal's structure, and relaxing or resizing it with learned potentials"}, "ground_state": {"method": "r²SCAN", "program": "dft", "energy_above_hull_meV_per_atom": 49, "magnetic_order": "ferromagnetic", "kind_of_order_is_decided_in_this_method": false}, "notes_on_the_results": {"notes": ["In 10²¹ V/m², Vzz comes out as +12.7 (asymmetry 0.37) at Eu1 and +12.6 (asymmetry 0.23) at Eu2. That isn't given as a value, since the f shell isn't half full, and this calculation can't be relied on for which of its orbitals are filled.", "The remaining notes are on the crystal's structure and ground state.", "Its Eu has a moment of about 6 μB, which marks it as trivalent, or nearly so. The real trivalent ion has no moment in its ground state, since its orbital moment, which is left out here, cancels its spin. r²SCAN also puts its one empty majority-spin 4f level at or just above the Fermi level, which closes any real gap or makes it far too narrow.", "The magnetic order is undecided, since the lowest states are too close to rank with confidence."]}, "run_times": {"this_property": ["r²SCAN single point with electric field gradients (24 atoms, 96 k-points, spin-polarised): 92 s on 16 vCPUs (Intel Xeon)."]}}